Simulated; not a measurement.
{"series": "A free film of monoclinic (P2₁/c) Hf0.5Zr0.5O2 with (110) faces, 8 layers of cations thick, at its crystal's own lattice, with n × (HCl taken up) on each face of the cell", "what_changes": "the number n", "about": "These values are gathered from the members' own records, and the series may have further members that aren't given here. A pair of members is compared in the methods that have both. The methods disagree on it if two put it in opposite orders, each by more than any stated margin, and it's otherwise too close to tell if one is within that margin. Signs are counted likewise. A percentage is null where the mean size is within the margin. Agreement between methods doesn't show that they're right.", "quantities": [{"quantity": "the mean surface energy of its two faces, against free HCl at 0 K, in J/m²", "methods_and_checks": ["Single points, in VASP unless another code is named, on r²SCAN+rVV10 structures that the learned potential PET-MAD searched, at 0 K with static nuclei. One-shot HSE06 is HSE06's energy and levels on r²SCAN+rVV10's orbitals, without self-consistency. It hasn't been checked against measurements. A search with twice the effort, from another seed, found a lower form, by over 0.02 J/m², in 3 of 34 films with an ending or moved ions that keep their phase. The largest gain was 0.09 J/m², or 8% of their mean surface energy. The records give the forms so found, but a film with no such start may have missed as much."], "members": [{"member": "n = 1", "r²SCAN+rVV10": 0.753, "r²SCAN": 0.589, "PBEsol": 0.538, "LDA": 0.616, "one-shot HSE06": 0.5}, {"member": "n = 3", "r²SCAN+rVV10": -0.238, "r²SCAN": -0.21, "PBEsol": -0.281, "LDA": -0.548, "one-shot HSE06": -0.141}], "agreement": {"margin": 0.02, "all methods": {"on_each_member's_sign": {"agree": 2, "disagree": 0}, "on_each_pair's_order": {"agree": 1, "disagree": 0}}, "r²SCAN against r²SCAN+rVV10": {"on_each_member's_sign": {"agree": 2, "disagree": 0}, "on_each_pair's_order": {"agree": 1, "disagree": 0}, "mean_difference": -0.068, "mean_absolute_difference_as_percent_of_the_mean_size": 19.4, "mean_absolute_difference_in_changes_between_members_as_percent_of_their_mean_size": 19.4}, "PBEsol against r²SCAN+rVV10": {"on_each_member's_sign": {"agree": 2, "disagree": 0}, "on_each_pair's_order": {"agree": 1, "disagree": 0}, "mean_difference": -0.129, "mean_absolute_difference_as_percent_of_the_mean_size": 26.0, "mean_absolute_difference_in_changes_between_members_as_percent_of_their_mean_size": 17.4}, "LDA against r²SCAN+rVV10": {"on_each_member's_sign": {"agree": 2, "disagree": 0}, "on_each_pair's_order": {"agree": 1, "disagree": 0}, "mean_difference": -0.224, "mean_absolute_difference_as_percent_of_the_mean_size": 45.1, "mean_absolute_difference_in_changes_between_members_as_percent_of_their_mean_size": 17.5}, "one-shot HSE06 against r²SCAN+rVV10": {"on_each_member's_sign": {"agree": 2, "disagree": 0}, "on_each_pair's_order": {"agree": 1, "disagree": 0}, "mean_difference": -0.078, "mean_absolute_difference_as_percent_of_the_mean_size": 35.3, "mean_absolute_difference_in_changes_between_members_as_percent_of_their_mean_size": 35.3}}}, {"quantity": "the film's energy over the compound's usual crystal, against free HCl at 0 K, in meV per cation", "methods_and_checks": ["Single points, in VASP unless another code is named, on r²SCAN+rVV10 structures that the learned potential PET-MAD searched, at 0 K with static nuclei. One-shot HSE06 is HSE06's energy and levels on r²SCAN+rVV10's orbitals, without self-consistency. It hasn't been checked against measurements. A search with twice the effort, from another seed, found a lower form, by over 0.02 J/m², in 3 of 34 films with an ending or moved ions that keep their phase. The largest gain was 0.09 J/m², or 8% of their mean surface energy. The records give the forms so found, but a film with no such start may have missed as much."], "members": [{"member": "n = 1", "r²SCAN+rVV10": 224.8, "r²SCAN": 175.8, "PBEsol": 160.4, "LDA": 183.9, "one-shot HSE06": 149.1}, {"member": "n = 3", "r²SCAN+rVV10": -70.6, "r²SCAN": -62.3, "PBEsol": -83.7, "LDA": -163.0, "one-shot HSE06": -42.0}], "agreement": {"margin": 3.0, "all methods": {"on_each_member's_sign": {"agree": 2, "disagree": 0}, "on_each_pair's_order": {"agree": 1, "disagree": 0}}, "r²SCAN against r²SCAN+rVV10": {"on_each_member's_sign": {"agree": 2, "disagree": 0}, "on_each_pair's_order": {"agree": 1, "disagree": 0}, "mean_difference": -20.4, "mean_absolute_difference_as_percent_of_the_mean_size": 19.4, "mean_absolute_difference_in_changes_between_members_as_percent_of_their_mean_size": 19.4}, "PBEsol against r²SCAN+rVV10": {"on_each_member's_sign": {"agree": 2, "disagree": 0}, "on_each_pair's_order": {"agree": 1, "disagree": 0}, "mean_difference": -38.8, "mean_absolute_difference_as_percent_of_the_mean_size": 26.2, "mean_absolute_difference_in_changes_between_members_as_percent_of_their_mean_size": 17.4}, "LDA against r²SCAN+rVV10": {"on_each_member's_sign": {"agree": 2, "disagree": 0}, "on_each_pair's_order": {"agree": 1, "disagree": 0}, "mean_difference": -66.7, "mean_absolute_difference_as_percent_of_the_mean_size": 45.1, "mean_absolute_difference_in_changes_between_members_as_percent_of_their_mean_size": 17.4}, "one-shot HSE06 against r²SCAN+rVV10": {"on_each_member's_sign": {"agree": 2, "disagree": 0}, "on_each_pair's_order": {"agree": 1, "disagree": 0}, "mean_difference": -23.6, "mean_absolute_difference_as_percent_of_the_mean_size": 35.3, "mean_absolute_difference_in_changes_between_members_as_percent_of_their_mean_size": 35.3}}}, {"quantity": "the film's gap, in eV", "methods_and_checks": ["Single points, in VASP unless another code is named, on r²SCAN+rVV10 structures that the learned potential PET-MAD searched, at 0 K with static nuclei. One-shot HSE06 is HSE06's energy and levels on r²SCAN+rVV10's orbitals, without self-consistency. The crystals' ionisation energies in HSE06, one-shot or self-consistent, against 9 from photoemission on oxides and GaN: 7% off on average (our mark is 10%), and 3 are too large in size; the changes between them are 71% off (mark 50%), and 24 of 27 go the right way. This missed our marks. A search with twice the effort, from another seed, found a lower form, by over 0.02 J/m², in 3 of 34 films with an ending or moved ions that keep their phase. The largest gain was 0.09 J/m², or 8% of their mean surface energy. The records give the forms so found, but a film with no such start may have missed as much. With hydrogen on the faces, the levels depend on which of several nearly tied arrangements is lowest. In 33 of our first 94 watered films with several forms, those within 0.1 eV of each other differed by over 0.5 eV in the vacuum's step, and by up to 1.9 eV, or 30% of an ionisation energy. One-shot gaps are wider than self-consistent ones by 10% in TiO2, 32% in CeO2, and within 5% of them in our other compounds that had both."], "members": [{"member": "n = 1", "r²SCAN+rVV10": 4.25, "one-shot HSE06": 5.42}, {"member": "n = 3", "r²SCAN+rVV10": 3.78, "one-shot HSE06": 4.89}], "agreement": {"margin": 0.05, "one-shot HSE06 against r²SCAN+rVV10": {"on_each_member's_sign": {"agree": 2, "disagree": 0}, "on_each_pair's_order": {"agree": 1, "disagree": 0}, "mean_difference": 1.14, "mean_absolute_difference_as_percent_of_the_mean_size": 28.4, "mean_absolute_difference_in_changes_between_members_as_percent_of_their_mean_size": 12.8}}}, {"quantity": "the crystal's ionisation energy through the film's faces, as their mean, in eV", "methods_and_checks": ["Single points, in VASP unless another code is named, on r²SCAN+rVV10 structures that the learned potential PET-MAD searched, at 0 K with static nuclei. One-shot HSE06 is HSE06's energy and levels on r²SCAN+rVV10's orbitals, without self-consistency. The crystals' ionisation energies in HSE06, one-shot or self-consistent, against 9 from photoemission on oxides and GaN: 7% off on average (our mark is 10%), and 3 are too large in size; the changes between them are 71% off (mark 50%), and 24 of 27 go the right way. This missed our marks. A search with twice the effort, from another seed, found a lower form, by over 0.02 J/m², in 3 of 34 films with an ending or moved ions that keep their phase. The largest gain was 0.09 J/m², or 8% of their mean surface energy. The records give the forms so found, but a film with no such start may have missed as much. With hydrogen on the faces, the levels depend on which of several nearly tied arrangements is lowest. In 33 of our first 94 watered films with several forms, those within 0.1 eV of each other differed by over 0.5 eV in the vacuum's step, and by up to 1.9 eV, or 30% of an ionisation energy. One-shot gaps are wider than self-consistent ones by 10% in TiO2, 32% in CeO2, and within 5% of them in our other compounds that had both."], "members": [{"member": "n = 1", "r²SCAN+rVV10": 8.15, "one-shot HSE06": 8.88}, {"member": "n = 3", "r²SCAN+rVV10": 8.82, "one-shot HSE06": 9.56}], "agreement": {"margin": 0.05, "one-shot HSE06 against r²SCAN+rVV10": {"on_each_member's_sign": {"agree": 2, "disagree": 0}, "on_each_pair's_order": {"agree": 1, "disagree": 0}, "mean_difference": 0.735, "mean_absolute_difference_as_percent_of_the_mean_size": 8.7, "mean_absolute_difference_in_changes_between_members_as_percent_of_their_mean_size": 1.5}}}, {"quantity": "the energy of the change from the bare film, against free HCl at 0 K, in eV for each (HCl taken up)", "methods_and_checks": ["Single points, in VASP unless another code is named, on r²SCAN+rVV10 structures that the learned potential PET-MAD searched, at 0 K with static nuclei. One-shot HSE06 is HSE06's energy and levels on r²SCAN+rVV10's orbitals, without self-consistency. It hasn't been checked against measurements. A search with twice the effort, from another seed, found a lower form, by over 0.02 J/m², in 3 of 34 films with an ending or moved ions that keep their phase. The largest gain was 0.09 J/m², or 8% of their mean surface energy. The records give the forms so found, but a film with no such start may have missed as much."], "members": [{"member": "n = 1", "r²SCAN+rVV10": -2.506, "r²SCAN": -2.353, "PBEsol": -2.176, "LDA": -2.439, "one-shot HSE06": -2.249}, {"member": "n = 3", "r²SCAN+rVV10": -1.623, "r²SCAN": -1.419, "PBEsol": -1.376, "LDA": -1.738, "one-shot HSE06": -1.259}], "agreement": {"margin": 0.03, "all methods": {"on_each_member's_sign": {"agree": 2, "disagree": 0}, "on_each_pair's_order": {"agree": 1, "disagree": 0}}, "r²SCAN against r²SCAN+rVV10": {"on_each_member's_sign": {"agree": 2, "disagree": 0}, "on_each_pair's_order": {"agree": 1, "disagree": 0}, "mean_difference": 0.178, "mean_absolute_difference_as_percent_of_the_mean_size": 8.6, "mean_absolute_difference_in_changes_between_members_as_percent_of_their_mean_size": 5.8}, "PBEsol against r²SCAN+rVV10": {"on_each_member's_sign": {"agree": 2, "disagree": 0}, "on_each_pair's_order": {"agree": 1, "disagree": 0}, "mean_difference": 0.288, "mean_absolute_difference_as_percent_of_the_mean_size": 14.0, "mean_absolute_difference_in_changes_between_members_as_percent_of_their_mean_size": 9.4}, "LDA against r²SCAN+rVV10": {"on_each_member's_sign": {"agree": 2, "disagree": 0}, "on_each_pair's_order": {"agree": 1, "disagree": 0}, "mean_difference": -0.024, "mean_absolute_difference_as_percent_of_the_mean_size": 4.4, "mean_absolute_difference_in_changes_between_members_as_percent_of_their_mean_size": 20.6}, "one-shot HSE06 against r²SCAN+rVV10": {"on_each_member's_sign": {"agree": 2, "disagree": 0}, "on_each_pair's_order": {"agree": 1, "disagree": 0}, "mean_difference": 0.31, "mean_absolute_difference_as_percent_of_the_mean_size": 15.0, "mean_absolute_difference_in_changes_between_members_as_percent_of_their_mean_size": 12.1}}}, {"quantity": "the mean surface stress, in N/m", "methods_and_checks": ["Single points, in VASP unless another code is named, on r²SCAN+rVV10 structures that the learned potential PET-MAD searched, at 0 K with static nuclei. One-shot HSE06 is HSE06's energy and levels on r²SCAN+rVV10's orbitals, without self-consistency. It hasn't been checked against measurements. A search with twice the effort, from another seed, found a lower form, by over 0.02 J/m², in 3 of 34 films with an ending or moved ions that keep their phase. The largest gain was 0.09 J/m², or 8% of their mean surface energy. The records give the forms so found, but a film with no such start may have missed as much."], "members": [{"member": "n = 1", "r²SCAN+rVV10": -0.26}, {"member": "n = 3", "r²SCAN+rVV10": -1.82}]}]}